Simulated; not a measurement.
{"material": "amorphous B₅₉C₄₁ at 1.864 g/cm³", "family": "covalent amorphous films", "design": {"base": "B", "second": "C", "second_percent": 41, "third": null, "third_percent": 0, "fourth": null, "fourth_percent": 0, "packing": 66}, "nominal_atomic_percent": {"B": 59.0, "C": 41.0}, "method": "One cell of this glass, which learned potentials quenched from the melt and DFT then relaxed. One cell's values scatter about the glass's. Springs hindered gas molecules from forming while it was hot, and where there is Si they also hinder any O from bonding to C or H. The density is an input. So fast a quench leaves far more dangling bonds than a real film has, and the composition may really crystallise or unmix. VASP then calculated the cells in r²SCAN+rVV10 at one k-point, without spin. A cell counts as relaxed if no force is over 0.15 eV/Å. A learned potential proposes how the ions follow a strain or a field, and directions in which it slides are pinned. That can leave one cell's modulus a fifth too high. The moduli are Voigt's averages, an upper bound. Neighbours are counted within 0.4 Å of the sum of their covalent radii but not across four-membered rings, and their means are over the atoms other than hydrogen. The mean bond length averages each kind of bond's median, and leaves out bonds to hydrogen. The formation energy is from the elements' crystals and molecules, whose runs had their own cutoff and k-meshes, with no correction. The electrons' responses are plain r²SCAN's. The spectrum is of independent electrons on a finer mesh, with the empty bands raised by HSE06's shift. The index is at 633 nm, from ε∞ in a finite field, with that spectrum's dispersion. A defect's absorption can pull a cell's index below √ε∞.", "check_against_measurements": {"summary": "Against measurements on deposited films, at their measured densities, this method's mean error, and its root-mean-square error in a change, were: Young's modulus 15% high and 31% (9 cases, and 4 with no value); index 31% high and 76% (10 cases, and 7 with no value); dielectric constant κ 4% low and 23% (13 cases, and 1 with no value). Over amorphous materials of all sorts, they were 1% high and 2% for 50 bond lengths, and 1% high and 13% for 53 coordination numbers. The index did no better than predicting no change. No formation energy or thermal conductivity was compared.", "properties": {"Young's modulus": {"bar": "missed, with an error in a change of 31%, against a bar of 22% and 143% for predicting no change", "least_change_taken_as_resolved": "37%"}, "dielectric constant κ": {"bar": "missed, with an error in a change of 23%, against a bar of 15% and 40% for predicting no change", "least_change_taken_as_resolved": "27%"}, "mean bond length": {"bar": "missed, with an error in a change of 2.7% among films, against a bar of 2% and 22% for predicting no change", "least_change_taken_as_resolved": "4%"}, "mean coordination number": {"bar": "missed, with an error in a change of 13% (15% among films), against a bar of 10% and 69% for predicting no change", "least_change_taken_as_resolved": "17%"}}, "failed": {"refractive index": "an error in a change of 76%, against a bar of 3.5% and 18% for predicting no change"}}, "atoms_in_the_cell": {"B": 60, "C": 42}, "density_g_per_cm3": 1.864, "youngs_modulus_gpa": 166.404, "mean_coordination": 3.804, "mean_bond_length_angstrom": 1.616, "formation_energy_ev_per_atom": 0.376, "pressure_gpa": -0.631, "bulk_modulus_gpa": 116.325, "shear_modulus_gpa": 65.951, "hse06_gap_between_levels_at_gamma_ev": 0.357, "failures": ["It gave no response to a field. Its gap in r²SCAN is under 0.25 eV, which is too narrow for a finite field."], "structure_from_the_learned_potential": {"cubic_cell_side_angstrom": 10.09, "positions_angstrom": {"B": [[5.574, 8.297, 3.681], [2.439, 0.964, 8.863], [6.988, 7.397, 9.408], [8.993, 2.067, 3.188], [0.321, 9.365, 6.159], [9.895, 6.221, 2.509], [1.279, 7.45, 3.865], [1.042, 9.057, 1.396], [8.222, 7.343, 7.707], [3.07, 8.726, 9.842], [5.281, 7.693, 0.978], [5.544, 6.025, 4.005], [0.963, 2.225, 2.22], [8.457, 9.107, 7.709], [3.19, 6.26, 4.985], [6.135, 5.75, 1.307], [7.144, 9.814, 2.441], [2.42, 3.072, 7.195], [2.539, 0.655, 1.425], [1.446, 6.553, 2.248], [6.536, 7.741, 6.067], [4.208, 6.28, 6.954], [7.429, 4.364, 2.999], [0.343, 7.548, 5.494], [3.536, 1.925, 2.938], [9.621, 8.067, 3.903], [2.656, 0.062, 7.244], [0.831, 1.491, 6.535], [7.408, 6.678, 3.535], [1.552, 0.303, 3.889], [3.375, 8.697, 2.412], [5.888, 9.998, 3.439], [5.879, 2.567, 5.048], [3.868, 6.172, 0.518], [5.32, 5.261, 8.886], [9.95, 4.477, 2.481], [2.482, 4.358, 2.051], [4.167, 4.202, 3.897], [4.369, 3.737, 1.034], [7.876, 7.818, 1.735], [9.487, 0.142, 1.3], [8.641, 2.698, 1.429], [3.877, 3.713, 6.654], [5.475, 4.444, 6.417], [2.097, 7.807, 5.384], [2.232, 9.566, 5.638], [1.541, 5.659, 6.784], [0.791, 9.006, 3.113], [10.032, 3.753, 7.228], [7.659, 4.214, 7.975], [9.7, 10.03, 4.564], [0.774, 9.488, 8.839], [7.268, 0.867, 3.752], [3.742, 6.622, 2.594], [4.212, 9.496, 3.755], [8.757, 8.929, 0.137], [5.077, 7.489, 8.582], [8.543, 2.126, 5.676], [2.469, 8.848, 3.997], [9.064, 8.558, 5.393]], "C": [[4.691, 7.933, 2.388], [6.297, 6.471, 8.371], [5.041, 5.027, 0.382], [8.992, 4.849, 7.636], [9.218, 6.189, 7.384], [5.458, 7.257, 7.159], [4.578, 0.888, 3.5], [8.618, 3.572, 2.801], [0.15, 9.293, 0.178], [4.213, 7.625, 9.844], [6.516, 5.457, 2.869], [0.238, 6.456, 6.567], [2.397, 9.504, 8.667], [9.659, 1.592, 1.811], [2.607, 9.188, 1.181], [6.367, 7.223, 4.582], [8.654, 1.143, 4.416], [5.879, 1.364, 4.15], [1.123, 3.739, 2.185], [2.704, 5.931, 1.587], [9.713, 2.403, 6.622], [7.802, 2.978, 0.239], [3.729, 2.559, 0.357], [6.921, 3.929, 6.655], [4.016, 5.777, 3.894], [6.791, 7.096, 0.851], [4.537, 4.825, 7.573], [2.165, 1.581, 7.483], [2.784, 6.586, 6.33], [1.432, 4.209, 7.204], [1.005, 0.48, 5.345], [7.216, 2.934, 5.78], [9.94, 9.576, 7.618], [2.108, 1.315, 2.786], [2.961, 1.561, 0.149], [8.16, 9.388, 1.512], [8.748, 7.163, 2.915], [4.709, 3.627, 5.279], [3.826, 3.469, 2.534], [7.895, 8.38, 6.435], [7.481, 3.515, 9.278], [7.955, 8.481, 9.003]]}}, "structure_relaxed_by_dft": {"cubic_cell_side_angstrom": 10.09, "positions_angstrom": {"B": [[5.717, 8.315, 3.525], [2.402, 0.965, 8.855], [6.994, 7.314, 9.418], [9.006, 2.092, 3.149], [0.239, 9.456, 6.205], [9.916, 6.163, 2.484], [1.36, 7.506, 3.822], [0.991, 9.074, 1.441], [8.35, 7.444, 7.72], [3.022, 8.729, 9.86], [5.233, 7.685, 0.927], [5.528, 6.06, 3.978], [0.95, 2.233, 2.161], [8.427, 9.174, 7.747], [3.258, 6.294, 5.005], [6.109, 5.734, 1.309], [7.062, 9.529, 2.642], [2.486, 3.065, 7.105], [2.544, 0.649, 1.442], [1.475, 6.557, 2.316], [6.559, 7.694, 6.08], [4.268, 6.206, 6.918], [7.451, 4.375, 2.998], [0.444, 7.61, 5.57], [3.479, 1.983, 2.979], [9.595, 8.093, 3.928], [2.606, 0.032, 7.269], [0.85, 1.478, 6.56], [7.459, 6.624, 3.564], [1.505, 0.33, 3.889], [3.367, 8.708, 2.412], [5.853, 10.008, 3.703], [5.942, 2.682, 4.964], [3.806, 6.192, 0.498], [5.286, 5.214, 8.904], [9.986, 4.462, 2.426], [2.448, 4.395, 1.974], [4.161, 4.263, 3.85], [4.362, 3.744, 1.057], [7.835, 7.798, 1.788], [9.421, 0.108, 1.357], [8.622, 2.691, 1.42], [3.924, 3.672, 6.612], [5.501, 4.479, 6.391], [2.194, 7.767, 5.353], [2.211, 9.464, 5.736], [1.574, 5.618, 6.786], [0.767, 9.027, 3.144], [10.041, 3.764, 7.226], [7.702, 4.17, 7.949], [9.748, 10.006, 4.439], [0.721, 9.572, 8.889], [7.266, 0.825, 3.735], [3.664, 6.648, 2.552], [4.172, 9.56, 3.751], [8.718, 8.892, 0.19], [5.017, 7.435, 8.576], [8.573, 2.137, 5.616], [2.489, 8.87, 4.02], [9.083, 8.538, 5.411]], "C": [[4.691, 7.943, 2.344], [6.198, 6.42, 8.45], [4.999, 5.022, 0.404], [9.015, 4.868, 7.65], [9.251, 6.213, 7.42], [5.502, 7.197, 7.166], [4.524, 0.954, 3.574], [8.628, 3.573, 2.769], [0.102, 9.31, 0.217], [4.148, 7.637, 9.819], [6.486, 5.413, 2.874], [0.307, 6.487, 6.626], [2.321, 9.492, 8.7], [9.639, 1.587, 1.776], [2.557, 9.198, 1.197], [6.395, 7.205, 4.567], [8.687, 1.14, 4.353], [5.877, 1.429, 4.101], [1.126, 3.728, 2.034], [2.664, 5.94, 1.523], [9.747, 2.409, 6.596], [7.755, 2.915, 0.242], [3.786, 2.523, 0.353], [6.924, 3.893, 6.66], [3.989, 5.833, 3.838], [6.741, 7.094, 0.87], [4.551, 4.778, 7.588], [2.169, 1.58, 7.486], [2.836, 6.498, 6.354], [1.448, 4.173, 7.155], [1.028, 0.465, 5.375], [7.26, 2.974, 5.694], [9.884, 9.696, 7.671], [2.076, 1.338, 2.786], [3.007, 1.543, 0.14], [8.108, 9.371, 1.607], [8.781, 7.117, 2.941], [4.761, 3.717, 5.207], [3.81, 3.485, 2.525], [7.919, 8.392, 6.457], [7.533, 3.502, 9.276], [7.961, 8.425, 9.032]]}}, "run_times": ["melt and quenches on learned NEPs in LAMMPS, and an anneal on PET-MAD-S 1.6, 6 runs (98 to 102 atoms): 2,603 to 7,208 s each on 4 vCPUs (AMD EPYC, Intel Xeon).", "r²SCAN+rVV10 relaxation in VASP, 5 runs (98 to 102 atoms): 532 to 1,086 s each on 16 vCPUs (AMD EPYC, Intel Xeon).", "r²SCAN response to a field in VASP, 2 runs (98 to 102 atoms): 1,342 to 1,860 s each on 16 vCPUs (AMD EPYC).", "r²SCAN+rVV10 force constants in VASP, 2 runs (98 to 102 atoms): 346 to 536 s each on 16 vCPUs (AMD EPYC, Intel Xeon).", "r²SCAN+rVV10 elastic constants in VASP, 5 runs (98 to 102 atoms): 703 to 1,711 s each on 16 vCPUs (AMD EPYC).", "HSE06 levels in VASP, 4 runs (98 to 102 atoms): 47 to 105 s each on 16 vCPUs (AMD EPYC, Intel Xeon).", "r²SCAN optical spectrum in VASP, 4 runs (98 to 102 atoms): 178 to 258 s each on 16 vCPUs (AMD EPYC, Intel Xeon).", "r²SCAN response to a field in VASP (again, by damped steps, as the Born charges had missed their sum rule) (102 atoms): 4,901 s on 16 vCPUs (Intel Xeon).", "r²SCAN response to a field in VASP, with no result, 2 runs: 42 to 2,252 s each on 16 vCPUs (AMD EPYC, Intel Xeon)."]}